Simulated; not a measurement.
{"formula": "FrPbCl3", "space_group": "P4/mbm", "property": "effective masses", "method": {"name": "r²SCAN+rVV10 without spin–orbit coupling or phonons, as the bare bands' conductivity masses, averaged over each edge's carriers at 300 K", "program": "The DFT code and BoltzTraP2 26.3.1", "known_error": "Without spin–orbit coupling, masses in compounds of Tl, Pb, Bi, Po or At can be far off, and in our tests on two lead chalcogenides were about four times the measured ones or more."}, "notes": ["A carrier's mass is the harmonic mean over directions.", "The distance to the next band is the least at one k-point, among the states within 0.1 eV of the edge.", "Spin–orbit coupling on its heavy atoms can change the masses markedly.", "The remaining notes are on the crystal's structure and ground state.", "Nearly all the compounds of Fr from which the hull is built are copies of like elements' compounds, so a missing competing phase is likelier than usual.", "Without spin–orbit coupling, the gap in r²SCAN+rVV10 of a halide of Tl or Pb is typically about 10% too narrow.", "With spin–orbit coupling a gap in r²SCAN+rVV10 is usually too narrow, so it needn't be nearer the real one than the gap without."], "structure": {"cell": {"a": 7.863, "c": 5.714}, "sites": [["Fr", "2c", 0, 0.5, 0.5], ["Pb", "2a", 0, 0, 0], ["Cl", "2b", 0, 0, 0.5], ["Cl", "4g", 0.1997, 0.6997, 0]], "relaxed_in": "r²SCAN+rVV10", "starting_structure": "a guess, made by putting other elements into another crystal's structure, with its cell estimated from like compounds, by learned potentials and a fit to DFT's volumes"}, "values": {"electron_mass_mₑ": 0.31, "electron_masses_by_direction_mₑ": {"in the ab plane": 1.0, "along c": 0.13}, "electron_density_of_states_mass_mₑ": 0.49, "effective_density_of_conduction_states_at_300_K_per_cm3": 8.6e+18, "conduction_bottom_at": "Z", "distance_to_the_next_conduction_band_eV": 0.1, "hole_mass_mₑ": 0.27, "hole_masses_by_direction_mₑ": {"in the ab plane": 0.28, "along c": 0.25}, "hole_density_of_states_mass_mₑ": 0.26, "effective_density_of_valence_states_at_300_K_per_cm3": 3.3e+18, "valence_top_at": "Z", "distance_to_the_next_valence_band_eV": 1.36}, "ground_state": {"method": "r²SCAN+rVV10", "program": "dft", "energy_above_hull_meV_per_atom": 2, "magnetic_order": "none"}, "run_times": {"this_property": ["r²SCAN+rVV10 single point with band energies (10 atoms, 24 k-points, bands at 26 k-points): 29 s on 4 vCPUs (Intel Xeon).", "r²SCAN+rVV10 single point with band energies, 5 runs (10 atoms, 24 k-points): from 10 s (bands at 103 k-points) to 85 s (bands at 320 k-points) on 16 vCPUs, summing to 3.5 min.", "BoltzTraP2, band interpolation and Boltzmann transport (10 atoms, 4 bands, 466 irreducible k-points): 5 s on 4 vCPUs (AMD EPYC).", "Together these used 58 vCPU-minutes."]}}